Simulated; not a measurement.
{"formula": "CaZnOS", "space_group": "P6_3mc", "property": "Raman spectrum", "method": {"name": "harmonic modes at Γ, from force constants, Born charges and Raman tensors by perturbation theory in r²SCAN, with Placzek's formula for a powder's areas at 532 nm and 300 K, off resonance", "program": "The DFT code, with our own scripts for the modes, their symmetries and their areas", "known_error": "In our tests on 40 insulators, half of 110 measured Raman lines were met within 1.4%, and nine in ten within 7%; the line of largest area was the one that is measured strongest in 8 of 10 crystals (whose spectra we took from memory), and no efficiency was set against a measured one."}, "notes": ["Strongest means of largest area. Widths aren't calculated, and a narrow line may stand taller.", "Only a few kinds of bond are examined in naming a mode's motion, so it may also stretch others.", "Polar modes are given at their transverse frequencies, with only the Raman area that is scattered within about 15 cm⁻¹ of those. Their longitudinal and oblique waves scatter at other frequencies, and are left out of the lines, the total and the shares.", "The remaining notes are on the crystal's structure and ground state.", "The gap in r²SCAN is typically 20 to 30% too narrow, by our tests."], "caution": "Some of these results are doubtful; see the notes after them.", "structure": {"cell": {"a": 3.75, "c": 11.333}, "sites": [["Ca", "2b", "1/3", "2/3", 0], ["Zn", "2a", 0, 0, 0.229], ["O", "2a", 0, 0, 0.0616], ["S", "2b", "1/3", "2/3", 0.3107]], "relaxed_in": "r²SCAN", "starting_structure": "a calculated one from the Materials Project"}, "values": {"lines_allowed_by_symmetry": 10, "strongest_line_cm-1": 117, "strongest_line_percent_of_area": 19, "strongest_line_efficiency_1e-9_per_cm_per_sr": 43, "total_efficiency_1e-9_per_cm_per_sr": 220, "lines": [{"frequency_cm-1": 71, "symmetry": "E2", "area_percent_of_strongest": 73, "kinetic_energy_and_motion": "Zn 67%, S 23%; shifts ZnO groups"}, {"frequency_cm-1": 97, "symmetry": "E2", "area_percent_of_strongest": 60, "kinetic_energy_and_motion": "Ca 70%, O 20%"}, {"frequency_cm-1": 117, "symmetry": "E1", "area_percent_of_strongest": 100, "kinetic_energy_and_motion": "Ca 49%, Zn 32%"}, {"frequency_cm-1": 196, "symmetry": "A1", "area_percent_of_strongest": 70, "kinetic_energy_and_motion": "Ca 61%, S 36%"}, {"frequency_cm-1": 244, "symmetry": "E1", "area_percent_of_strongest": 26, "kinetic_energy_and_motion": "S 73%, Zn 25%; stretches Zn–S"}, {"frequency_cm-1": 244, "symmetry": "E2", "area_percent_of_strongest": 54, "kinetic_energy_and_motion": "S 74%, Zn 26%; stretches Zn–S"}, {"frequency_cm-1": 264, "symmetry": "A1", "area_percent_of_strongest": 46, "kinetic_energy_and_motion": "Zn 45%, S 41%"}, {"frequency_cm-1": 364, "symmetry": "E1", "area_percent_of_strongest": 32, "kinetic_energy_and_motion": "O 76%, Ca 23%; turns ZnO groups"}, {"frequency_cm-1": 365, "symmetry": "E2", "area_percent_of_strongest": 38, "kinetic_energy_and_motion": "O 77%, Ca 23%; turns ZnO groups"}, {"frequency_cm-1": 539, "symmetry": "A1", "area_percent_of_strongest": 14, "kinetic_energy_and_motion": "O 87%; stretches Zn–O"}], "optical_modes_by_where_symmetry_allows_them": {"Raman": "4E2", "Raman and infrared": "3A1 + 3E1", "neither Raman nor infrared": "4B1"}, "mean_electronic_permittivity": 4.44}, "ground_state": {"method": "r²SCAN", "program": "dft", "energy_above_hull_meV_per_atom": 5, "magnetic_order": "none"}, "notes_on_the_results": {"notes": ["The line at 71 cm⁻¹ is 73% as strong as the strongest, so the calculation's error could make them change places.", "A separate calculation of its harmonic spectrum, by frozen waves, found no imaginary mode at its own wavevectors."]}, "run_times": {"this_property": ["r²SCAN DFPT Γ-point phonons, permittivity and Born charges with their ground state (8 atoms, 72 k-points, further k-points of its own for the field's response): 42 s on 4 vCPUs (AMD EPYC).", "r²SCAN DFPT Raman tensors and χ⁽²⁾ with their ground state (8 atoms, 32 k-points, 484-point k-mesh for the density and further k-points of its own for the field's response): 64 s on 16 vCPUs (AMD EPYC).", "Together these used 20 vCPU-minutes."]}}